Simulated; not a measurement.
{"material": "amorphous Hf₅₁La₃₇Ti₁₂ oxide", "nominal_atomic_percent": {"Hf": 18.12, "La": 13.14, "O": 64.48, "Ti": 4.26}, "how_its_cells_were_made": "The learned potential PET-MAD-S 1.6 cooled 6 melts of about 101 atoms (starting temperature 4300 to 4500 K) at 96 to 290 K/ps, with its pressure corrected to DFT's, to 45% of their starting temperature, and then to 300 K in a few ps. VASP, in r²SCAN+rVV10 without spin, then relaxed each glass's atoms and volume at 0 K. Springs kept the hot anions from pairing. So fast a quench leaves more disorder than a real glass has, and the composition may really crystallise or unmix.", "cell": "Number 2 of 6. One cell's values scatter about the glass's.", "atoms_in_the_cell": {"Hf": 18, "La": 12, "O": 64, "Ti": 5}, "structure": {"method": "A learned potential's quench, last relaxed in r²SCAN+rVV10 by our DFT code.", "cubic_cell_side_angstrom": 11.027, "positions_angstrom": {"Hf": [[5.27, 6.02, 2.13], [2.26, 2.26, 6.42], [9.33, 4.9, 1.92], [3.6, 10.5, 4.4], [5.75, 7.12, 7.87], [6.81, 10.65, 9.98], [8.16, 2.65, 4.54], [0.53, 1.85, 3.07], [9.84, 9.5, 9.34], [3.25, 0.85, 1.31], [1.6, 0.13, 9.61], [9.57, 2.04, 10.74], [6.09, 9.64, 2.63], [0.4, 7.26, 10.68], [5.39, 4.94, 10.22], [4.41, 1.48, 9.24], [7.43, 7.62, 0.0], [8.84, 6.49, 8.16]], "La": [[1.79, 4.51, 0.92], [10.96, 4.73, 5.45], [3.47, 6.44, 4.8], [7.32, 6.54, 4.8], [7.18, 3.38, 7.75], [3.97, 8.83, 10.5], [10.11, 1.15, 7.03], [2.73, 5.13, 8.08], [6.39, 10.23, 6.54], [2.18, 8.86, 7.12], [1.46, 9.0, 2.32], [4.76, 2.97, 3.98]], "O": [[8.53, 3.47, 0.84], [7.01, 6.4, 9.46], [2.29, 2.51, 2.09], [5.61, 10.74, 4.26], [3.61, 2.67, 7.86], [6.1, 0.79, 8.35], [0.95, 9.11, 9.29], [8.43, 9.64, 10.88], [1.89, 6.63, 6.43], [3.81, 7.5, 8.46], [3.43, 1.36, 5.07], [7.03, 2.51, 2.85], [5.91, 4.35, 1.16], [0.71, 2.28, 5.02], [10.57, 0.37, 9.71], [10.99, 3.78, 2.62], [6.1, 8.93, 9.03], [5.3, 7.28, 5.97], [2.85, 4.11, 5.56], [3.49, 4.81, 10.37], [1.95, 0.22, 3.04], [4.1, 10.08, 2.28], [4.03, 9.95, 6.26], [7.72, 8.0, 7.04], [8.06, 0.7, 5.5], [0.84, 5.6, 9.62], [7.94, 9.12, 4.76], [10.34, 9.84, 2.99], [2.2, 10.36, 0.39], [6.23, 9.19, 0.65], [7.48, 5.53, 6.95], [5.58, 5.18, 3.94], [10.42, 5.52, 7.47], [5.16, 5.15, 8.2], [5.38, 6.82, 0.25], [2.13, 7.52, 0.5], [1.35, 0.63, 7.48], [2.53, 8.73, 4.41], [3.36, 5.74, 2.46], [10.71, 9.06, 0.57], [9.22, 3.2, 6.15], [0.8, 3.4, 7.57], [0.05, 3.33, 10.59], [7.92, 6.47, 1.55], [10.24, 10.11, 5.58], [9.28, 2.48, 8.79], [5.77, 7.75, 3.1], [4.96, 1.86, 1.73], [10.45, 0.94, 1.28], [2.69, 1.68, 10.47], [7.64, 1.21, 0.08], [8.43, 10.51, 8.35], [10.16, 8.26, 7.68], [10.82, 6.11, 1.2], [3.36, 10.61, 8.85], [6.45, 2.89, 5.58], [4.99, 0.19, 10.78], [7.98, 10.47, 2.47], [9.33, 7.5, 9.97], [9.62, 1.39, 3.73], [8.97, 4.83, 9.34], [9.77, 7.03, 5.17], [8.73, 4.63, 3.83], [5.78, 2.96, 9.99]], "Ti": [[6.6, 2.54, 1.1], [9.59, 10.31, 1.41], [8.97, 10.65, 4.21], [9.37, 8.52, 6.03], [10.62, 4.19, 8.9]]}}, "density": {"method": "The volume that VASP's r²SCAN+rVV10 gave after the learned potential's quench.", "known_error": "It was 4% from the measured density (root mean square) in 45 oxide glasses and dense films.", "g_per_cm3": 7.61}, "thermal_conductivity": {"method": "Calculated by the harmonic theory of Allen and Feldman, in r²SCAN+rVV10 without spin, by our plane-wave PAW DFT code. That relaxed the cell's atoms again at its volume, to 0.003 eV/Å, and found its force constants by perturbation theory, at 500 eV and Γ. They were interpolated to 4×4×4 wavevectors, with the long-ranged forces of the Born charges. A mode's diffusivity sums its couplings to the others by the heat flux, and we gave that sum's delta function a Gaussian's standard deviation of 1 meV, which is four spacings of the lower half of the modes. The modes have Bose–Einstein statistics, and the structure is frozen at every temperature. Anharmonicity, the long free paths of sound waves, any electrons' heat and a film's interfaces are left out.", "known_error": "It usually reads low, and it failed its check on films. For about 55 bulk oxide glasses at room temperature, it gave a median 0.8 of the measured value, and 0.65 to 1.1 for eight in ten. About a quarter of those were measured as diffusivities, which we multiplied by our own heat capacities. For 19 oxide and nitride films the median was 0.8 too, but that range was 0.5 to 1.6, and it predicted the changes between one laboratory's films no better than assuming none. In–Zn and In–Ga–Zn oxides read 0.45 to 0.75, and no oxide of Hf or Zr could be checked. Other temperatures are nearly unchecked, and the cold values can be much lower still, as Si₃N₄'s was at 100 K.", "at_300_k_w_per_m_k": 0.782, "along_x_y_and_z_at_300_k_w_per_m_k": [0.763, 0.758, 0.826], "by_temperature_w_per_m_k": {"100 K": 0.395, "150 K": 0.543, "200 K": 0.652, "250 K": 0.728, "300 K": 0.782, "400 K": 0.849, "500 K": 0.885, "600 K": 0.906}}, "dielectric_response": {"method": "Perturbation theory in r²SCAN+rVV10 by our DFT code, on a shifted 2×2×2 mesh, with the ions' part from the harmonic modes at Γ. One soft mode can dominate that part in a cell.", "known_error": "These weren't themselves checked against measurements. In 356 oxide cells both constants were a median 2% above those of a method in VASP, whose static constant erred by about 25% against measured oxides. That one was 1.6 to 1.8 times too high for five of nine films with much La or Zr, and only 0.4 to 0.6 of the four highest measured constants, those of Nb₂O₅, SrTa₂O₆, LaLuO₃ and a bismuth borate.", "electronic_dielectric_constant": 4.44, "static_dielectric_constant": 22.9, "mean_born_charges_e": {"Hf": 4.94, "La": 4.21, "O": -2.55, "Ti": 4.69}}, "notes_on_the_results": {"remarks": ["1 of the 6 melts showed Bragg peaks at first, and ended amorphous only when cooled again, faster."]}, "run_times": ["r²SCAN+rVV10 relaxation, perturbation theory with a field and Allen–Feldman sums in our DFT code (99 atoms): 737 s on 16 vCPUs (AMD EPYC)."]}